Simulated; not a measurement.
{"material": "amorphous SiO₂/largely crystalline HfO₂ with an oxide layer of 50% P and 50% U", "family": "dipole layers between amorphous silica and largely crystalline hafnia", "design": {"dopant": "U", "codopant": "P", "share": 50}, "added_cations_1e14_per_cm2": {"P": 3.63, "U": 3.63}, "method": "Learned potentials made this structure. NEP89 quenched the two films, and PET-MAD relaxed them, and then, with every mass set to 25 u, melted the middle of the stack at 5000 K, held it at 3200 K for 4.5 ps, cooled it to 1400 K in 9 ps and then to 100 K, and relaxed it. r²SCAN at 500 eV (PAW, Γ point, dipole correction) then relaxed it for up to 12 steps, towards 0.12 eV/Å. Atoms tagged 0 stayed where the potentials put them, and those tagged 2 moved as one body. The undoped stacks' and crystalline oxides' values were calculated beforehand in the DFT code, with the same PAW files. A threshold shift is the vacuum step of a blank, which is the same stack with a layer of HfO₂, less this stack's. In trials with P alone, no chain of bonds joined the silica to the hafnia in 3 of 16 cells. The shift of such a cell is that of two separate faces with the oxide between them, and not of a bonded gate stack.", "check_against_measurements": "This method missed its check: for six elements, differences between mean shifts were 0.32 V off, where 0.25 was allowed and predicting no change gives 0.44. That supports a large change's direction, and not its size. The other quantities are unchecked. No measured shift was compared for P. No measured shift was compared for U.", "limits": "There is no silicon channel, gate metal or fixed charge, and the layer was put at the interface by hand. The potentials have no explicit long-range electrostatics. PET-MAD's energies favour large dipoles more than r²SCAN's do, so it probably exaggerates differences between layers. The slab's free faces can set its gap. The melt's height is fixed by an assumed volume for each oxide, which the added thickness mostly repeats.", "note": "This is one small glass. Its step scatters from glass to glass by 0.6 to 1.2 V, depending on the layer, so only the mean of many is a prediction. A state's shares are as the DFT code divides it among the atoms, and another division would give other shares.", "zero_of_the_shifts": "The blank only adds HfO₂ to HfO₂, which should shift nothing, yet its vacuum step lies 0.26 ± 0.05 V from that of the stack with no layer, for an unknown cause. So the zero of these shifts is unsure by about that much, and those from the blank were mostly more negative than the measured ones.", "threshold_shift_of_all_cells_V": {"mean": -0.467, "standard_error": 0.073, "cells": 119, "mean_from_the_stack_with_no_layer": -0.19}, "r2SCAN": {"vacuum_step_hafnia_less_silica_eV": -0.489, "slab_gap_eV": 1.714, "highest_filled_state_shares": {"O": 0.96, "Si": 0.0, "Hf": 0.04, "U": 0.0, "P": 0.0}, "lowest_empty_state_shares": {"O": 0.1, "Si": 0.0, "Hf": 0.01, "U": 0.89, "P": 0.0}, "threshold_shift_V": -1.372, "largest_force_left_eV_per_angstrom": 0.093, "dopants": {"P": {"effective_coordination_number": 3.99, "oxygen_bond_angstrom": 1.536, "share_of_its_oxygens_on_Si": 0.19, "share_of_its_oxygens_on_Hf": 0.5}, "U": {"effective_coordination_number": 4.25, "oxygen_bond_angstrom": 1.992, "share_of_its_oxygens_on_Si": 0.0, "share_of_its_oxygens_on_Hf": 0.68}}, "Si_O_Si_bridges": 46, "oxygens_on_one_Si": 4, "O_O_bonds": 0}, "structure_from_the_learned_potentials": {"cell_angstrom": [10.5, 10.5, 31.0], "elements": "O O O O Si O Si O O O O O Si O O Si Si Si O Si Si O O O Si O Si O O Si O O O Si O O O O O Si Si O O Si O O O O O Si Si O O O O O O Si Si O Si O O O Si Si O O Si O O Si O Hf Hf O O O O O O O O O O O O Hf O O Hf Hf O O O Hf Hf O O Hf O Hf Hf O Hf Hf Hf Hf O O Hf O Hf O O O O O O O O O O Hf O O O O Hf Hf Hf Hf O O O O Hf O Hf O O Hf O O O U O O O O P O O O U O O O P P O O O O O O O O U O O P U O", "tags": "010011110010000101000110111100010010000011101100100010111111000110101101212112222211122112221222111211121121112222121111211121222112122222212111111111111111111111111111111111", "positions_angstrom": [[7.958, 3.794, 7.849], [6.15, 8.48, 10.24], [5.118, 6.359, 5.549], [9.864, 5.05, 6.298], [2.904, 9.675, 9.768], [0.841, 2.871, 9.972], [4.453, 4.426, 10.422], [6.464, 9.938, 12.338], [9.252, 0.925, 8.0], [0.346, 1.408, 5.867], [4.776, 3.909, 11.942], [6.62, 9.999, 7.863], [1.799, 3.466, 8.811], [5.679, 4.941, 7.637], [5.818, 0.955, 5.69], [0.455, 7.077, 12.118], [1.825, 1.175, 6.545], [6.163, 8.394, 11.884], [1.164, 7.209, 6.756], [4.845, 2.131, 6.24], [5.746, 4.946, 6.005], [5.945, 3.947, 9.845], [6.751, 2.118, 12.091], [1.703, 10.051, 6.55], [0.917, 1.393, 10.658], [4.775, 7.686, 12.435], [8.165, 6.145, 11.912], [7.382, 4.755, 12.204], [5.318, 7.782, 7.878], [0.31, 5.913, 7.33], [3.46, 8.271, 6.204], [6.512, 1.934, 19.81], [8.858, 8.914, 9.029], [5.643, 9.071, 8.812], [3.01, 8.595, 10.942], [2.117, 8.838, 8.629], [7.311, 4.863, 5.54], [4.976, 3.59, 5.488], [1.847, 2.175, 7.833], [2.095, 8.552, 7.03], [9.365, 7.466, 9.6], [2.027, 6.608, 12.192], [7.767, 0.517, 10.286], [9.296, 1.217, 6.37], [9.727, 6.037, 12.444], [3.257, 3.774, 9.524], [4.357, 10.012, 9.13], [9.771, 6.56, 8.355], [8.266, 6.515, 10.328], [6.4, 3.652, 8.321], [5.002, 7.804, 6.278], [8.697, 2.614, 5.794], [0.106, 7.68, 10.646], [8.28, 0.032, 5.821], [10.318, 0.305, 10.203], [8.811, 0.634, 12.754], [4.045, 6.008, 10.58], [8.995, 0.026, 9.328], [7.442, 0.671, 11.886], [1.645, 3.588, 16.459], [6.719, 10.214, 6.225], [3.318, 1.574, 5.967], [5.481, 2.404, 7.75], [0.634, 1.798, 12.191], [10.177, 1.25, 13.369], [8.514, 4.124, 6.352], [2.3, 0.573, 10.337], [6.064, 8.851, 5.601], [6.277, 3.6, 12.517], [7.343, 7.434, 12.481], [1.253, 4.799, 8.062], [3.462, 7.181, 11.568], [6.168, 2.402, 23.688], [6.474, 9.257, 21.314], [7.633, 2.399, 25.081], [0.126, 4.092, 21.841], [4.736, 1.651, 14.942], [0.915, 5.902, 23.691], [0.916, 9.406, 23.688], [0.918, 2.405, 23.698], [8.891, 9.415, 23.49], [3.679, 7.656, 25.447], [5.221, 9.689, 19.949], [9.411, 7.244, 17.599], [4.911, 5.435, 20.002], [6.485, 4.148, 25.51], [3.642, 9.416, 23.491], [9.1, 8.145, 19.56], [7.866, 9.431, 15.048], [3.678, 4.154, 25.458], [5.055, 7.65, 23.981], [7.638, 5.899, 25.08], [6.722, 0.427, 17.361], [1.24, 7.655, 25.5], [8.894, 2.403, 23.498], [5.049, 0.652, 23.98], [0.984, 6.097, 21.381], [5.373, 7.626, 21.934], [2.624, 4.897, 21.059], [10.299, 0.655, 23.983], [0.402, 1.03, 16.718], [3.223, 8.173, 16.065], [1.505, 9.265, 21.429], [6.491, 7.65, 25.506], [10.237, 2.993, 16.34], [4.746, 0.486, 16.639], [7.638, 9.404, 25.077], [4.451, 1.024, 20.182], [8.121, 9.954, 20.273], [0.432, 9.035, 19.715], [2.388, 5.902, 25.077], [6.165, 9.401, 23.691], [2.386, 2.403, 25.085], [8.925, 4.154, 25.454], [0.639, 3.548, 19.384], [1.234, 0.652, 25.509], [8.976, 2.28, 20.46], [8.969, 2.645, 17.88], [7.823, 4.506, 20.956], [2.719, 0.406, 21.024], [8.925, 0.652, 25.455], [7.619, 7.42, 20.792], [4.35, 6.446, 16.545], [9.186, 4.268, 19.542], [6.482, 0.652, 25.506], [2.354, 7.566, 21.188], [3.676, 0.655, 25.454], [1.237, 4.156, 25.512], [10.303, 7.655, 23.978], [7.109, 2.606, 21.62], [6.299, 5.909, 21.374], [10.302, 4.152, 23.986], [7.09, 8.178, 18.324], [8.892, 5.905, 23.494], [8.93, 7.656, 25.447], [3.645, 5.9, 23.494], [2.386, 9.407, 25.075], [3.642, 2.407, 23.499], [5.05, 4.148, 23.985], [10.426, 7.793, 21.921], [6.166, 5.898, 23.695], [8.075, 0.999, 18.828], [10.103, 6.098, 19.904], [2.085, 8.361, 17.809], [3.849, 3.062, 20.08], [0.787, 2.209, 20.801], [2.441, 8.753, 14.194], [3.665, 3.976, 14.477], [0.196, 8.255, 13.231], [6.122, 3.585, 14.166], [8.689, 5.994, 16.996], [7.688, 6.583, 16.01], [5.117, 9.032, 16.198], [2.976, 4.935, 18.611], [3.085, 4.97, 16.462], [0.193, 0.619, 21.872], [4.965, 3.574, 16.484], [0.435, 8.833, 15.691], [3.629, 4.569, 19.959], [0.957, 9.09, 14.294], [0.85, 1.012, 19.257], [9.653, 4.982, 16.34], [5.692, 4.009, 21.989], [5.835, 0.763, 21.922], [0.65, 0.056, 13.948], [9.162, 9.829, 17.947], [9.88, 2.346, 14.501], [2.821, 10.213, 16.357], [1.019, 9.98, 17.617], [8.029, 5.254, 18.183], [3.971, 1.061, 18.283], [4.858, 3.183, 15.003], [7.431, 8.799, 16.648], [2.017, 6.474, 15.753]]}, "structure_after_r2SCAN": {"cell_angstrom": [10.5, 10.5, 31.0], "elements": "O O O O Si O Si O O O O O Si O O Si Si Si O Si Si O O O Si O Si O O Si O O O Si O O O O O Si Si O O Si O O O O O Si Si O O O O O O Si Si O Si O O O Si Si O O Si O O Si O Hf Hf O O O O O O O O O O O O Hf O O Hf Hf O O O Hf Hf O O Hf O Hf Hf O Hf Hf Hf Hf O O Hf O Hf O O O O O O O O O O Hf O O O O Hf Hf Hf Hf O O O O Hf O Hf O O Hf O O O U O O O O P O O O U O O O P P O O O O O O O O U O O P U O", "tags": "010011110010000101000110111100010010000011101100100010111111000110101101212112222211122112221222111211121121112222121111211121222112122222212111111111111111111111111111111111", "positions_angstrom": [[7.958, 3.794, 7.849], [6.15, 8.468, 10.231], [5.118, 6.359, 5.549], [9.864, 5.05, 6.298], [2.905, 9.674, 9.773], [0.857, 2.865, 9.99], [4.454, 4.417, 10.419], [6.444, 9.924, 12.326], [9.252, 0.925, 8.0], [0.346, 1.408, 5.867], [4.768, 3.896, 11.937], [6.62, 9.999, 7.863], [1.799, 3.466, 8.811], [5.679, 4.941, 7.637], [5.818, 0.955, 5.69], [0.444, 7.044, 12.107], [1.825, 1.175, 6.545], [6.157, 8.379, 11.875], [1.164, 7.209, 6.756], [4.845, 2.131, 6.24], [5.746, 4.946, 6.005], [5.943, 3.946, 9.839], [6.756, 2.103, 12.063], [1.703, 10.051, 6.55], [0.918, 1.386, 10.686], [4.771, 7.666, 12.421], [8.152, 6.12, 11.906], [7.357, 4.74, 12.22], [5.318, 7.782, 7.878], [0.31, 5.913, 7.33], [3.46, 8.271, 6.204], [6.394, 1.681, 19.904], [8.858, 8.914, 9.029], [5.643, 9.071, 8.812], [3.011, 8.586, 10.938], [2.117, 8.838, 8.629], [7.311, 4.863, 5.54], [4.976, 3.59, 5.488], [1.847, 2.175, 7.833], [2.095, 8.552, 7.03], [9.351, 7.459, 9.602], [2.02, 6.587, 12.161], [7.769, 0.504, 10.283], [9.296, 1.217, 6.37], [9.716, 6.003, 12.426], [3.259, 3.768, 9.513], [4.357, 10.012, 9.13], [9.771, 6.56, 8.355], [8.256, 6.495, 10.32], [6.4, 3.652, 8.321], [5.002, 7.804, 6.278], [8.697, 2.614, 5.794], [0.094, 7.664, 10.642], [8.28, 0.032, 5.821], [10.328, 0.305, 10.195], [8.8, 0.582, 12.752], [4.047, 5.999, 10.565], [9.001, 0.023, 9.332], [7.435, 0.648, 11.883], [1.557, 3.441, 16.41], [6.719, 10.214, 6.225], [3.318, 1.574, 5.967], [5.481, 2.404, 7.75], [0.62, 1.754, 12.228], [10.155, 1.184, 13.4], [8.514, 4.124, 6.352], [2.302, 0.569, 10.352], [6.064, 8.851, 5.601], [6.261, 3.569, 12.524], [7.34, 7.421, 12.462], [1.253, 4.799, 8.062], [3.457, 7.167, 11.555], [5.844, 2.16, 23.733], [6.317, 8.998, 21.397], [7.308, 2.158, 25.126], [-0.103, 3.856, 21.893], [4.823, 1.49, 15.027], [0.59, 5.661, 23.736], [0.591, 9.165, 23.733], [0.593, 2.164, 23.742], [8.566, 9.174, 23.535], [3.354, 7.414, 25.492], [5.106, 9.428, 19.994], [9.355, 7.065, 17.753], [4.714, 5.174, 20.082], [6.161, 3.906, 25.555], [3.318, 9.175, 23.536], [9.024, 7.86, 19.8], [7.822, 9.263, 15.142], [3.353, 3.912, 25.502], [4.73, 7.409, 24.026], [7.313, 5.658, 25.124], [6.659, 0.202, 17.459], [0.916, 7.413, 25.545], [8.569, 2.162, 23.543], [4.724, 0.411, 24.025], [0.799, 5.856, 21.506], [5.168, 7.39, 21.981], [2.341, 4.711, 20.882], [9.975, 0.414, 24.028], [0.368, 0.852, 16.807], [3.146, 8.044, 16.124], [1.354, 9.075, 21.583], [6.166, 7.409, 25.551], [10.167, 2.784, 16.442], [4.706, 0.325, 16.716], [7.313, 9.162, 25.122], [4.335, 0.756, 20.237], [8.007, 9.688, 20.361], [0.386, 8.805, 19.771], [2.063, 5.661, 25.122], [5.84, 9.16, 23.736], [2.061, 2.162, 25.13], [8.6, 3.913, 25.499], [0.473, 3.297, 19.44], [0.909, 0.411, 25.554], [8.851, 2.041, 20.555], [8.849, 2.433, 17.962], [7.61, 4.243, 20.993], [2.57, 0.126, 21.039], [8.6, 0.41, 25.5], [7.438, 7.166, 20.898], [4.216, 6.298, 16.674], [9.0, 4.04, 19.609], [6.158, 0.411, 25.551], [2.139, 7.334, 21.498], [3.351, 0.414, 25.498], [0.912, 3.915, 25.557], [9.978, 7.414, 24.023], [6.911, 2.379, 21.723], [6.1, 5.667, 21.466], [9.977, 3.91, 24.031], [7.007, 7.967, 18.383], [8.568, 5.664, 23.539], [8.605, 7.415, 25.492], [3.32, 5.658, 23.539], [2.062, 9.165, 25.12], [3.318, 2.166, 23.544], [4.725, 3.907, 24.03], [10.116, 7.583, 21.886], [5.842, 5.657, 23.74], [7.984, 0.78, 18.951], [9.948, 5.831, 19.996], [1.925, 8.069, 17.795], [3.671, 2.788, 20.329], [0.623, 2.003, 20.883], [2.423, 8.721, 14.245], [3.61, 3.713, 14.487], [0.2, 8.221, 13.213], [6.091, 3.483, 14.162], [8.654, 5.822, 17.122], [7.718, 6.404, 16.069], [5.051, 8.863, 16.244], [3.004, 4.406, 18.52], [3.004, 4.807, 16.424], [0.02, 0.388, 21.93], [4.97, 3.511, 16.474], [0.381, 8.697, 15.69], [3.481, 4.259, 19.973], [0.931, 9.023, 14.32], [0.666, 0.802, 19.371], [9.638, 4.79, 16.532], [5.501, 3.78, 22.068], [5.636, 0.515, 21.985], [0.618, -0.008, 13.996], [9.131, 9.662, 18.006], [9.826, 2.228, 14.573], [2.752, 10.036, 16.564], [0.84, 9.724, 17.729], [7.904, 5.091, 18.26], [3.978, 0.993, 18.336], [4.861, 3.027, 15.026], [7.372, 8.596, 16.723], [2.026, 6.303, 15.594]]}, "run_times": ["melt and quench of 2 cells with the learned potential PET-MAD, 64 runs (174 atoms): 2,369 to 5,615 s each on 4 vCPUs (AMD EPYC, Intel Xeon).", "r²SCAN relaxation, 128 runs (174 atoms): 483 to 8,116 s each on 16 vCPUs (AMD EPYC, Intel Xeon).", "HSE06 single point, 4 runs (174 atoms): 619 to 844 s each on 16 vCPUs (AMD EPYC)."]}